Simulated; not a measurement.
{"formula": "Sr3MnHf2O9", "space_group": "P-3m1", "property": "relaxed structure and formation energy", "method": {"name": "r²SCAN+U (U = 1.7 eV on Mn)", "program": "dft", "known_error": "On oxides and halides with a U in our tests, it missed measured formation enthalpies by 0.03 eV per atom and volumes by 1% on average. Its competing phases and elements may have used any of our builds. Put on one zero, their energies agreed within 0.13 meV per atom in nine of ten, but about one magnetic run in fifty ended in another state."}, "notes": ["A learned potential took the relaxation's first steps, and DFT finished it. No distortion of lower symmetry was looked for, except any that an order of spins or orbitals brings, so the crystal may be unstable against one.", "The values with spin–orbit coupling rest on a further run, with no atom moved and the spins started along c. All the others leave it out.", "The hull is built from a list of measured and predicted phases of these elements, in the same method. Most of those were relaxed by a learned potential and then loosely by DFT, which in a few left the potential's cell as it was.", "The energies of the metals with a U, and of O₂, F₂ and Cl₂, each have a shift that is fitted to measured formation enthalpies.", "A label such as Sr1 counts that element's sites, in the structure's order.", "The formation energy is relative to fcc Sr (ferromagnetic in r²SCAN, unlike the real metal; the moments lower that metal by about 8 meV per Sr atom), Mn's fitted energy, hcp Hf and O₂'s fitted energy.", "Our list of phases has no other structure of this formula, so none was compared.", "Its gap is called direct or indirect in the zone of the magnetic cell, which is twice as large as the crystal's primitive cell and folds its bands.", "In our tests on oxides, the gap in r²SCAN with a U missed measured ones by 0.5 eV on average, and was about as often too wide as too narrow.", "r²SCAN+U can choose the wrong magnetic order, or give one to a crystal that really has none."], "values": {"formation_energy_eV_per_atom": -3.327, "energy_above_hull_meV_per_atom": 18, "band_gap_eV": 2.83, "gap_is_direct": false, "least_direct_gap_eV": 2.87, "density_g_per_cm3": 7.06, "volume_Å3_per_atom": 12.83, "magnetic_order": "antiferromagnetic", "kind_of_order_is_decided_in_this_method": true, "net_moment_μB_per_formula_unit": 0.0, "formation_energy_with_spin_orbit_eV_per_atom": -3.326, "band_gap_with_spin_orbit_eV": 2.81, "dimensions_of_bonding": 3, "is_polar": false, "nearest_neighbours_Å": {"Mn–O": 1.9, "Hf–O": 2.04, "Sr–O": 2.8}, "neighbours": {"Sr1": "12 O (6 at 2.83 and 6 at 2.85 Å) [SrO₁₂ cuboctahedron]", "Sr2": "12 O (3 at 2.80, 6 at 2.83 and 3 at 2.86 Å) [SrO₁₂ cuboctahedron]", "Mn": "6 O at 1.90 Å [MnO₆ octahedron]", "Hf": "6 O (3 at 2.04 and 3 at 2.06 Å) [HfO₆ octahedron]", "O1": "2 Hf at 2.04 Å (180° apart) and 4 Sr (2 at 2.83 and 2 at 2.86 Å)", "O2": "1 Mn at 1.90 Å, 1 Hf at 2.06 Å (Mn–O–Hf 179°) and 4 Sr (1 at 2.80, 2 at 2.83 and 1 at 2.85 Å)"}, "shortest_distances_of_other_pairs_Å": {"Sr–Hf": 3.38, "Sr–Mn": 3.46, "Mn–Hf": 3.96, "Sr–Sr": 3.97}, "lowest_mixture_of_other_formulas": [{"formula": "Sr2MnHfO6", "space_group": "I4/m", "share_of_atoms": 0.667, "formation_energy_eV_per_atom": -3.147, "structure_is_by_analogy": true}, {"formula": "SrHfO3", "space_group": "Pnma", "share_of_atoms": 0.333, "formation_energy_eV_per_atom": -3.741, "structure_is_from": "the Materials Project"}], "energy_above_that_mixture_meV_per_atom": 18}, "structure": {"cell": {"a": 5.658, "c": 6.942}, "sites": [["Sr", "1a", 0, 0, 0], ["Sr", "2d", "1/3", "2/3", 0.3374], ["Mn", "1b", 0, 0, 0.5], ["Hf", "2d", "1/3", "2/3", 0.8236], ["O", "3e", 0.5, 0, 0], ["O", "6i", 0.1594, 0.8406, 0.6571]], "relaxed_in": "r²SCAN+U (U = 1.7 eV on Mn)", "before_relaxation": {"source": "a calculated one from the Alexandria database", "space_group": "P-3m1", "cell": {"a": 5.707, "c": 7.001}, "sites": [["Sr", "1a", 0, 0, 0], ["Sr", "2d", "1/3", "2/3", 0.3382], ["Mn", "1b", 0, 0, 0.5], ["Hf", "2d", "1/3", "2/3", 0.8251], ["O", "3e", 0.5, 0, 0], ["O", "6i", 0.1605, 0.8395, 0.6584]]}}, "notes_on_the_results": {"notes": ["Through its 12 O, Sr1 shares faces with 6 Sr, 2 Mn and 6 Hf, and corners with 12 Sr. Through its 12 O, Sr2 shares faces with 6 Sr, 3 Mn and 5 Hf, and corners with 12 Sr. Through its 6 O, Mn shares faces with 8 Sr, and corners with 6 Hf. Through its 6 O, Hf shares faces with 8 Sr, and corners with 3 Mn and 3 Hf (Hf–O–Hf 180°).", "Occupations of the d shells' natural orbitals, out of 1 for each spin, with U = 1.7 eV on Mn: Mn, majority 0.99 × 3, 0.47 × 2 and minority 0.32 × 2, 0.13 × 3."]}, "run_times": {"relaxation_and_ground_state": ["The learned potential PET-OMat, first guess at the structure, which DFT may not use (15 atoms): 9 s on 4 vCPUs (AMD EPYC).", "r²SCAN+U single point, 4 runs: from 13 s (15 atoms, 4×4×4 k-mesh, spin-polarised) to 40 s (30 atoms, 32 k-points, spin-polarised, light settings) on 4 vCPUs (AMD EPYC), summing to 83 s.", "r²SCAN+U single point, 5 runs (spin-polarised): from 9 s (15 atoms, 243 k-points) to 52 s (30 atoms, 144 k-points) on 16 vCPUs (AMD EPYC), summing to 1.9 min.", "r²SCAN+U relaxation (15 atoms, 4×4×4 k-mesh, spin-polarised, 6 steps): 13 s on 16 vCPUs (AMD EPYC).", "r²SCAN+U single point with band energies, 4 runs (30 atoms, spin-polarised): from 20 s (18 k-points, bands at 14 k-points) to 69 s (144 k-points, bands at 68 k-points) on 16 vCPUs (AMD EPYC), summing to 3.4 min.", "r²SCAN+U+SOC single point with band energies (30 atoms, 18 k-points, bands at 14 k-points): 3.4 min on 16 vCPUs (AMD EPYC).", "Together these used 2.5 vCPU-hours."]}}